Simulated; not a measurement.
{"fragment": "SiH2CH3", "formula": "SiCH5", "face": "C54-TiSi₂(131)", "about": "Part of a network of reactions for the thermal atomic layer deposition of TiSi2 on itself. The slab was cut from the crystal at rev-vdW-DF2's lattice (a = 4.805, b = 8.267, c = 8.541 Å), and is 7.5 Å thick, with its lowest 50% of atoms held and Si and Ti outermost. In rev-vdW-DF2 its surface energy is 10% above that of the lowest face that was tried, (111), at chemical potentials midway between those of the film's equilibria with its two neighbouring solids. In rev-vdW-DF2's tests of this slab with Cl, CO and an adatom, a finer k-mesh than the energies' moved an energy of adsorption by up to 0.01 eV (0.8%), a wider cell (where the site was the same) by 0.008 eV (0.5%), and more held layers by 0.01 eV (0.7%), where the percentages are of those energies' mean size. By rev-vdW-DF2's static energies this ending would take up more Si even at the film's Si-poor limit, so a lone fragment here binds to a face that would probably be partly covered. The film is taken to be this form of the crystal, though it may grow in another, or be amorphous.", "method": "Plane-wave PAW DFT. rev-vdW-DF2 made the structures and vibrations, from starts that learned potentials proposed, and r²SCAN+rVV10, optB88-vdW and RPBE are single points on those structures. optB88-vdW is close kin to rev-vdW-DF2, so their agreement shows little, and RPBE has no dispersion, so it binds large fragments too weakly. A star marks what is adsorbed. Each fragment is alone in its cell on a clean face, where a film that grows is crowded and rough. Energies are electronic, with no zero-point energy unless they say so. The slab is Ti24Si48, with its lowest 36 atoms held, in a cell of 1.11 nm² by 25 Å, with a dipole correction. Its k-mesh is 2×2 shifted for structures and 3×3 shifted for energies, which are extrapolated from a Gaussian smearing of 0.2 eV. Each energy had a search for lower electronic states. rev-vdW-DF2's also tested for a magnet, and the other methods have spin only where it found one. Free molecules and solids were relaxed in rev-vdW-DF2 too, in cells and meshes of their own, and each method has one cutoff for them and the slab. Atoms count as bonded within 1.22 times the sum of their covalent radii plus 0.1 Å, and hollows of different stacking aren't told apart. Wavenumbers are with the slab held still, so by the reduced mass the stretch of a bond to one of its atoms is too low, by up to about half where that atom is much the lighter.", "search": "The learned potential PET-MAD relaxed 40 starts, which were made by docking it at random sites. It then tried 16 changes to the lowest. Another learned potential relaxed 96 more starts. DFT relaxed 3 of the proposed structures.", "known_errors": ["Against 9 binding energies of H, O and small molecules on Ru, Rh and Ir, derived from measurements, the mean absolute error was 0.33 eV (29% of the mean size) in rev-vdW-DF2, 0.49 (43%) in r²SCAN+rVV10, 0.33 (29%) in optB88-vdW and 0.29 (25%) in RPBE. In rev-vdW-DF2, all of them were too strong. RPBE's error is mostly that of NH₃ and two alkanes, which it binds too weakly or not at all. In rev-vdW-DF2, 7 differences between them of over 0.2 eV (0.61 on average) were 25% off, and 100% had the right sign. So rev-vdW-DF2 missed our pass mark (0.2 eV and 25%, with differences under 50% off and 85% right in sign). Trends between faces are barely tested. No measured case had a halogen, a precursor or a large ligand, or was on Mo or a compound.", "A random 75 early fragments were searched again, about three times as hard and from another seed. In rev-vdW-DF2 that found a state over 0.1 eV lower (3% of a mean formation energy) in 6 of them, by at most 0.8 eV. The larger ones among them had had about 50 to 65 starts on PET-MAD, where later ones have 112."], "formation_energy_eV": {"reaction": "CH4(g) + SiH4(g) → SiH2CH3* + 1.5 H2(g)", "rev-vdW-DF2": -1.29, "r²SCAN+rVV10": -1.4, "optB88-vdW": -1.17, "RPBE": -0.54, "range": "0.86 eV, 78% of their mean size (0.23 eV without RPBE)", "signs": "agree"}, "in_rev-vdW-DF2": {"bonded": "Si to 3 Si and 2 Ti; H to 1 Ti (×2)", "bonds_to_the_slab_Å": {"Si5–Si(s)": [2.49, 2.56, 2.62], "Si5–Ti(s)": [2.77, 2.82], "H6–Ti(s)": [1.9], "H7–Ti(s)": [1.96]}, "own_bonds_Å": {"C1–H2": 1.1, "C1–H3": 1.1, "C1–H4": 1.1, "C1–Si5": 1.9, "Si5–H6": 1.69, "Si5–H7": 1.66}, "bader_charge_e": -0.34, "bader_charges_e": {"C1": -0.68, "H2": 0.02, "H3": 0.01, "H4": 0.02, "Si5": 1.54, "H6": -0.61, "H7": -0.64}, "work_function_eV": {"clean": 4.38, "with_it": 4.41}, "d_band_centre_of_the_bonded_atoms_when_clean_eV": 0.95, "largest_move_of_a_slab_atom_Å": 0.22, "wavenumbers_cm-1": "112 122 155 188 216 248 551 587 662 743 764 1161 1181 1221 1295 1310 1397 1401 2934 3015 3025", "poses_and_their_eV_above_it_on_the_structures_mesh": [["Si to 3 Si and 2 Ti; H to 1 Ti (×2)", 0.0], ["C to 1 Ti; H to 1 Ti (×2); Si to 3 Si and 2 Ti", 0.32], ["Si to 1 Si and 2 Ti; H to 1 Ti (×2)", 0.35]], "structure_Å": "C1 0.00 0.00 2.94; H2 -1.10 -0.06 2.93; H3 0.30 1.04 3.13; H4 0.38 -0.64 3.75; Si5 0.68 -0.60 1.27; H6 0.36 -2.21 1.63; H7 2.28 -0.49 1.66; Si(s) 1.68 -1.70 -0.80; Si(s) -1.20 -0.44 -0.56; Si(s) 0.55 1.47 -0.10; Ti(s) -0.43 -2.80 0.01; Ti(s) 3.05 0.27 0.03"}, "run_times": ["a search for a fragment's poses with the learned potential PET-MAD (79 atoms): 335 s on 16 vCPUs (Intel Xeon).", "relaxations with a learned potential, and not DFT (79 atoms): 13 s on one shared H100.", "rev-vdW-DF2 relaxation of a slab, 4 runs (72 to 79 atoms): 31 to 122 s each on 16 vCPUs (AMD EPYC, Intel Xeon).", "rev-vdW-DF2 single point on a slab, with a search for lower electronic states, 3 runs (72 to 79 atoms): 14 to 344 s each on 16 vCPUs (AMD EPYC).", "r²SCAN+rVV10 single point on a slab, with a search for lower electronic states, 2 runs (72 to 79 atoms): 104 to 131 s each on 16 vCPUs (AMD EPYC).", "optB88-vdW single point on a slab, with a search for lower electronic states, 2 runs (72 to 79 atoms): 31 to 48 s each on 16 vCPUs (AMD EPYC, Intel Xeon).", "RPBE single point on a slab, with a search for lower electronic states, 2 runs (72 to 79 atoms): 33 to 40 s each on 16 vCPUs (AMD EPYC, Intel Xeon).", "rev-vdW-DF2 force constants of an adsorbate by finite differences in the DFT code, 2 runs (79 atoms): 179 to 306 s each on 16 vCPUs (AMD EPYC)."]}